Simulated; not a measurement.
{"formula": "NaLiHg2Cl6", "space_group": "R-3", "property": "orbital make-up of the electronic states", "method": {"name": "r²SCAN+rVV10, with Löwdin's projections of the states", "program": "our DFT code", "known_error": "In our tests on 61 crystals, our DFT code and VASP agreed within 0.05 eV on a centre and 1 point on a share nine times in ten, but another choice of orbitals often changes a share by 10 to 60% of itself, and typically moves a centre by 0.1 eV, or by 0.3 for an early metal's d and 0.7 for a metal's p."}, "notes": ["Our DFT code projects the states on free atoms' orbitals, made orthogonal by Löwdin's method, and our own script averages over energy, so counts and shares are approximate.", "A shell's centre is the mean energy of the middle 80% of its filled states, over all its element's atoms, and its marks are the means around their 10% and 90% points. Its count includes its share of the bonds, so a formally empty shell has one too.", "Energies are from the valence-band top, and states are counted down to −17 eV. A shell may have gaps between its marks, so its centre is a mean and needn't be a level. Weight in a distant band can pull a mark far out, and the centre too.", "The shares of the highest filled and the lowest empty state are means over any states that are degenerate with them. Those within 0.3 eV can differ, since a flatter band nearby can outweigh that state.", "These states are calculated without spin–orbit coupling, which would split Hg 5d.", "The remaining notes are on the crystal's structure and ground state.", "The gap of a halide in r²SCAN+rVV10 is typically 25 to 35% too narrow, by our tests."], "caution": "Some of these results are doubtful; see the notes after them.", "structure": {"cell": {"a": 6.758, "c": 17.691}, "sites": [["Na", "3a", 0, 0, 0], ["Li", "3b", 0, 0, 0.5], ["Hg", "6c", 0, 0, 0.2504], ["Cl", "18f", 0.0169, 0.37, 0.2483]], "relaxed_in": "r²SCAN+rVV10", "starting_structure": "a calculated one from the Alexandria database"}, "values": {"filled_shells": {"Hg 5d": {"electrons_per_atom": 9.9, "centre_eV": -5.06, "lower_mark_eV": -5.4, "upper_mark_eV": -3.1}, "Cl 3p": {"electrons_per_atom": 5.6, "centre_eV": -1.28, "lower_mark_eV": -3.6, "upper_mark_eV": -0.3}}, "shares_within_0.3_eV_of_the_valence_band_top_percent": {"Cl 3p": 92, "Hg 5d": 7, "the rest": 1}, "shares_within_0.3_eV_of_the_conduction_band_bottom_percent": {"Cl 3p": 31, "Hg 5d": 2, "the rest": 67}, "shares_of_the_highest_filled_state_percent": {"Cl 3p": 91, "Hg 5d": 8, "the rest": 1}, "shares_of_the_lowest_empty_state_percent": {"Cl 3p": 27, "Hg 5d": 2, "the rest": 70}}, "ground_state": {"method": "r²SCAN+rVV10", "program": "our DFT code", "energy_above_hull_meV_per_atom": 30, "magnetic_order": "none"}, "notes_on_the_results": {"notes": ["The rest of the states lies in shells that aren't named, such as most elements' outer s, or in no orbital, as between the atoms. At the conduction-band bottom it is so large that the named shells are a poor description. Most metals' empty p shells aren't projected on, so their neighbours' counts and shares take in part of that weight."]}, "run_times": {"this_property": ["Our DFT code, r²SCAN+rVV10 single point with density of states (10 atoms, 5×5×5 k-mesh, 10×10×10 k-mesh for the density of states): 16 s on 16 vCPUs (Intel Xeon)."]}}